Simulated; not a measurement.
{"formula": "Ba2ZnBi2", "space_group": "Cmc2_1", "property": "orbital make-up of the electronic states", "method": {"name": "r²SCAN+rVV10, with Löwdin's projections of the states", "program": "our DFT code", "known_error": "In our tests on 61 crystals, our DFT code and VASP agreed within 0.05 eV on a centre and 1 point on a share nine times in ten, but another choice of orbitals often changes a share by 10 to 60% of itself, and typically moves a centre by 0.1 eV, or by 0.3 for an early metal's d and 0.7 for a metal's p."}, "notes": ["Our DFT code projects the states on free atoms' orbitals, made orthogonal by Löwdin's method, and our own script averages over energy, so counts and shares are approximate.", "A shell's centre is the mean energy of the middle 80% of its filled states, over all its element's atoms, and its marks are the means around their 10% and 90% points. Its count includes its share of the bonds, so a formally empty shell has one too.", "In our tests against measurement (in arXiv:1505.05245 and arXiv:2007.11150), r²SCAN put the d states of Zn and Cd 1.6 to 3.2 eV too high.", "Energies are from the valence-band top, and states are counted down to −17 eV. A shell may have gaps between its marks, so its centre is a mean and needn't be a level. Weight in a distant band can pull a mark far out, and the centre too.", "The shares of the highest filled and the lowest empty state are means over any states that are degenerate with them. Those within 0.3 eV can differ, since a flatter band nearby can outweigh that state.", "The rest of the states lies in shells that aren't named, such as most elements' outer s, or in no orbital, as between the atoms. At the lowest empty state it is so large that the named shells are a poor description. Most metals' empty p shells aren't projected on, so their neighbours' counts and shares take in part of that weight.", "The empty d shell of Ba is projected on for the shares, and not for the counts.", "The d shell of Ba is wide enough to take in part of the neighbours' states, so its weight in the filled states can be too high.", "These states are calculated without spin–orbit coupling, which would split Ba 5p and Bi 6p, and could mix or swap the make-up of the band edges.", "The remaining notes are on the crystal's structure and ground state.", "Without spin–orbit coupling, the gap in r²SCAN+rVV10 of a compound of Pb, Bi or Po can be far wider than the real one, as it is in PbTe and Bi₂Te₃.", "With spin–orbit coupling a gap in r²SCAN+rVV10 is usually too narrow, so it needn't be nearer the real one than the gap without."], "values": {"filled_shells": {"Ba 5p": {"electrons_per_atom": 6.0, "centre_eV": -13.81, "lower_mark_eV": -14.1, "upper_mark_eV": -13.2}, "Zn 3d": {"electrons_per_atom": 10.0, "centre_eV": -7.25, "lower_mark_eV": -7.3, "upper_mark_eV": -7.2}, "Bi 6s": {"electrons_per_atom": 1.8, "centre_eV": -10.26, "lower_mark_eV": -11.2, "upper_mark_eV": -9.0}, "Bi 6p": {"electrons_per_atom": 4.7, "centre_eV": -1.6, "lower_mark_eV": -3.7, "upper_mark_eV": -0.8}}, "shares_within_0.3_eV_of_the_valence_band_top_percent": {"Bi 6p": 79, "Ba 5d": 16, "Zn 3d": 1, "the rest": 4}, "shares_within_0.3_eV_of_the_conduction_band_bottom_percent": {"Bi 6p": 34, "Ba 5d": 22, "Bi 6s": 9, "the rest": 34}, "shares_of_the_highest_filled_state_percent": {"Bi 6p": 86, "Ba 5d": 10, "Zn 3d": 1, "the rest": 3}, "shares_of_the_lowest_empty_state_percent": {"Bi 6p": 35, "Bi 6s": 13, "Ba 5d": 11, "the rest": 41}}, "structure": {"cell": {"a": 4.893, "b": 18.263, "c": 8.443}, "sites": [["Ba", "4a", 0, 0.0291, 0], ["Ba", "4a", 0, 0.2103, 0.3168], ["Zn", "4a", 0, 0.4143, 0.1463], ["Bi", "4a", 0, 0.1619, 0.7154], ["Bi", "4a", 0, 0.4344, 0.7917]], "relaxed_in": "r²SCAN+rVV10", "starting_structure": "a calculated one from the Open Quantum Materials Database"}, "ground_state": {"method": "r²SCAN+rVV10", "program": "our DFT code", "energy_above_hull_meV_per_atom": 55, "magnetic_order": "none"}, "notes_on_the_results": {"notes": ["The highest energy at which Ba 5p holds most of the states is −13.36 eV, and the next band begins 2.45 eV above that.", "The remaining notes are on the crystal's structure and ground state.", "The crystal lies 55 meV per atom above another structure of this formula, a measured one (COD 4315627) in space group Ibam."]}, "run_times": {"this_property": ["Our DFT code, r²SCAN+rVV10 single point with density of states, 2 runs (10 atoms, 144 k-points, 1,008-point k-mesh for the density of states): 85 to 90 s each on 16 vCPUs (AMD EPYC).", "Of these, the runs added for the analysis of the shells (methods run: r²SCAN+rVV10) used 24 vCPU-minutes.", "Of these, the runs added for the analysis of the band edges (methods run: r²SCAN+rVV10) used 23 vCPU-minutes.", "A calculation may also rest on runs that weren't added for it."]}}